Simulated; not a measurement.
{"formula": "MgMn3F8", "space_group": "Pm-3m", "property": "magnetocrystalline anisotropy and orbital moments", "method": {"name": "r²SCAN with spin–orbit coupling, in the projected form, by second variation, without the spins' canting", "program": "dft", "known_error": "On insulators with first-row d³ or high-spin d⁵ ions in our tests, it missed the measured anisotropy by up to 0.35 meV per magnetic atom. On eight of those in the DFT code, second variation missed by up to 0.13 meV, which was half of that crystal's measured value, and gave the wrong sign for one with a tiny anisotropy. r²SCAN has no unique form for spins that can tilt. On 60 random magnets with small cells, in the DFT code but with older PAW data and coarser k-meshes, the spin–orbit part in its multicollinear form, which we trust less, differed from the projected form's by a median of 21%, and had the other sign for 6."}, "notes": ["These values belong to the calculated collinear order, which may well not be the real one, and another order would have others.", "Spin–orbit coupling is added to the collinear state by second variation. In r²SCAN the spin moments within atomic spheres are Mn ±4.38 μB. This calculation leaves out the U, so its moments and gap differ from the ground state's. Without spin–orbit coupling, and on a rough k-mesh, the gap is about 3.6 eV.", "The anisotropy is for 0 K, and includes the dipolar energy.", "The remaining notes are on the crystal's structure and ground state.", "In our tests on five chlorides and bromides, the gap in r²SCAN with a U was up to 1.5 eV too narrow. We have tested no fluoride, whose gap may be several eV too narrow.", "r²SCAN+U can choose the wrong magnetic order, or give one to a crystal that really has none."], "caution": "The crystal's structure or ground state is in some doubt; see the notes after the results.", "structure": {"cell": {"a": 5.117}, "sites": [["Mg", "1a", 0, 0, 0], ["Mn", "3c", 0, 0.5, 0.5], ["F", "8g", 0.2451, 0.2451, 0.2451]], "relaxed_in": "r²SCAN+U (U = 1.7 eV on Mn)", "starting_structure": "a calculated one from the Alexandria database"}, "values": {"anisotropy_constant_MJ_per_m3": 0.015, "anisotropy_energy_meV_per_magnetic_atom": 0.0043, "easy_axis": "c", "direction_is_clear_of_the_known_error": false}, "ground_state": {"method": "r²SCAN+U", "program": "dft", "energy_above_hull_meV_per_atom": 68, "magnetic_order": "antiferromagnetic", "kind_of_order_is_decided_in_this_method": false}, "notes_on_the_results": {"notes": ["In the calculated order, spins are opposed in 2/3 of the Mn–Mn pairs at 3.62 Å and in 1/3 at 5.12 Å. The real crystal's pattern can be another.", "The easy axis comes out as c. Spins at right angles to it, along a, cost 0.0043 meV per magnetic atom more, so K = 0.0154 MJ/m³. K is less than semilocal functionals usually miss by in an insulator, so which direction is easier isn't settled. The order has less symmetry than the crystal, and this is for the domain whose spins are reversed by the shortest step along c and kept by that along a.", "In meV per magnetic atom, the energy along a less that along c is made of −0.0004 from spin–orbit coupling in second variation and +0.0047 from the dipolar fields between the atoms (without a sample's shape). Half the change in each element's spin–orbit energy is Mg +0.0000, Mn −0.0003, F −0.0001. That splits what two elements cause together equally between them, and would add up to the first part if second order were exact.", "Orbital moments projected on orthogonalised (Löwdin) atomic orbitals are all under 0.002 μB.", "The dipolar part is summed over the spin density of the run without spin–orbit coupling. It leaves out each atom's field on itself, taking an atom to be all the points that lie nearest to it. With touching spheres as the atoms, it would be +0.0046 meV per magnetic atom, in place of +0.0047.", "In its projected form, r²SCAN sees the spin density only along the direction that is being tested, so a tilt of the spins away from that direction has no exchange field. Symmetry lets the spins cant when they lie along some of these directions. The projected form leaves out the energy of that canting, which can exceed the whole anisotropy, and reverse its sign. Second variation in the multicollinear form, which includes canting but can also give an ion a false anisotropy, above all one of spin ½, would make the whole energy along a less that along c +0.0042 meV per magnetic atom, in place of +0.0043.", "The finest k-mesh has 600 points, with a smearing of 0.05 eV. The directions are compared by their free energies at that smearing. The PAW data and the cutoff, of 627 eV, are the defaults of the DFT code.", "The remaining notes are on the crystal's structure and ground state.", "The magnetic order is undecided, since the lowest states are too close to rank with confidence.", "The gap depends on the order: in r²SCAN+U and on the same k-points, another state, with a net moment of 5.0 μB per formula unit, has a gap that is 0.19 eV narrower."]}, "run_times": {"this_property": ["r²SCAN single point (24 atoms, 75 k-points, spin-polarised): 20 s on 4 vCPUs (Intel Xeon).", "NumPy and SciPy, dipolar sum over the spin density: 14 s on 4 vCPUs (Intel Xeon).", "r²SCAN single point with force-theorem magnetic anisotropy, continued from the converged state, 2 runs (24 atoms, 75 k-points, 600-point k-mesh for the non-self-consistent bands, spin-polarised): 7.7 to 8.9 min each on 4 vCPUs (Intel Xeon).", "Together these used 69 vCPU-minutes."]}}